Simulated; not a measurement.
{"material": "Zn(0001) on OsB₂(110) (ruthenium diboride structure)", "family": "metal films on borides", "design": {"metal": "Zn(0001)", "substrate": "OsB2(110)"}, "interface": "Zn(0001) on OsB₂(110) (ruthenium diboride structure)", "metal_structure": "hcp", "model": "A clean film on a clean face, at 0 K. It is strained to a common cell with at least six of its atoms to a layer, and never to a smaller one or a multiple of that, even where the two lattices match, so it usually meets the face at many different sites. The work of adhesion is the work to part them, or twice the metal's surface energy if that is less. The contact angle follows from it by the Young–Dupré equation.", "method": "r²SCAN+rVV10 with PAW at 450 eV, in the DFT code. The learned potential PET-MAD searched for the face's reconstruction and the film's placing, and DFT relaxed the lowest that it found, with the ceramic's lower half held and the film's outer layers rigid. There is no dipole correction. Each material's crystal and surface energy, and an insulator's band edges, were calculated once beforehand, and aren't among this design's timed runs.", "check_against_measurements": {"summary": "The work of adhesion was compared with published wetting, mostly read at second hand (Samsonov 1973, Passerone 2006 and 2007, and others). Nearly all is of liquid drops, whose works were divided by 0.78, the median ratio of the liquids' measured tensions to the calculated surface energies. On 18 pairs, changes were 1.21 J/m² off, against 1.36 for predicting none. All 18 were calculated to wet fully, though 13 were measured at over 90°, perhaps on oxidised faces. Each value is then twice the metal's surface energy, whatever the substrate. With one disputed pair, Cu on TiB₂, the method is no better than predicting no change. The height is unchecked. Those pairs are all on TiB₂, ZrB₂ and HfB₂, so the other borides are unchecked, as are films of Sb, Bi and compounds.", "properties": {"work of adhesion": {"bar": "missed, with an error in a change of 1.21 J/m² where at most 0.45 was allowed, and 55% of signs right where 80% were needed", "least_change_taken_as_resolved": "1.3 J/m²"}}}, "work_of_adhesion_J_per_m2": 1.15, "work_to_part_J_per_m2": 1.94, "work_to_part_before_sides_relax_J_per_m2": 2.2, "work_to_part_by_PET_MAD_J_per_m2": 1.47, "given_back_as_sides_relax_J_per_m2": {"film": 0.11, "ceramic": 0.15}, "contact_angle_degrees": 0, "metal_surface_energy_J_per_m2": 0.58, "ceramic_surface_energy_mean_of_both_faces_J_per_m2": 2.48, "first_layer_above_highest_ceramic_atom_angstrom": 1.91, "first_layer_to_nearest_ceramic_atom": {"Zn–B": {"least_angstrom": 2.19, "mean_angstrom": 2.4, "film_atoms": 11, "film_atoms_near_the_least": 8, "near_means_within_angstrom": 0.35}, "Zn–Os": {"least_angstrom": 2.6, "mean_angstrom": 2.8, "film_atoms": 11, "film_atoms_near_the_least": 9, "near_means_within_angstrom": 0.35}}, "in_the_top_angstrom_of_a_cell_of_the_bare_face": "4 B and 2 Os", "area_angstrom2": 67.0, "film_principal_strains": [0.0407, -0.0137], "angle_as_laid_between_film_shortest_in_plane_bond_and_face_shortest_repeat_degrees": 10.9, "k_mesh": [4, 3, 1], "crystals": ["OsB₂ is indexed in Pmmn, with a = 2.871 Å, b = 4.674 Å, c = 4.071 Å, as DFT relaxed it. It started from the Crystallography Open Database's entry 1510804, which PET-MAD relaxed first."], "structure_relaxed_by_PET_MAD": {"cell_angstrom": [[-5.485, 4.071, 0.0], [-5.485, -8.143, 0.0], [0.0, 0.0, 28.122]], "elements": ["B", "B", "B", "B", "B", "B", "Os", "Os", "Os", "Os", "Os", "Os", "B", "B", "B", "B", "B", "B", "B", "B", "B", "B", "B", "B", "Os", "Os", "Os", "Os", "Os", "Os", "B", "B", "B", "B", "B", "B", "B", "B", "B", "B", "B", "B", "Os", "Os", "Os", "Os", "Os", "Os", "B", "B", "B", "B", "B", "B", "B", "B", "B", "B", "B", "B", "Os", "Os", "Os", "Os", "Os", "Os", "B", "B", "B", "B", "B", "B", "Zn", "Zn", "Zn", "Zn", "Zn", "Zn", "Zn", "Zn", "Zn", "Zn", "Zn", "Zn", "Zn", "Zn", "Zn", "Zn", "Zn", "Zn", "Zn", "Zn", "Zn", "Zn", "Zn", "Zn", "Zn", "Zn", "Zn", "Zn", "Zn", "Zn", "Zn", "Zn", "Zn", "Zn", "Zn", "Zn", "Zn", "Zn", "Zn", "Zn", "Zn", "Zn", "Zn", "Zn"], "positions_angstrom": [[-7.196, -2.596, 5.5], [-7.196, -6.668, 5.5], [-7.196, 1.475, 5.5], [-4.453, -5.548, 5.5], [-4.453, 2.595, 5.5], [-4.453, -1.476, 5.5], [-8.029, -0.624, 5.966], [-8.029, -4.695, 5.966], [-2.544, -0.624, 5.966], [-5.286, -7.52, 5.967], [-5.286, 0.622, 5.967], [-5.286, -3.449, 5.967], [-6.059, -1.456, 6.246], [-6.059, -5.528, 6.246], [-6.059, 2.615, 6.246], [-8.802, -2.616, 6.247], [-3.316, 1.455, 6.247], [-3.316, -2.616, 6.247], [-5.69, -2.594, 7.864], [-5.69, -6.666, 7.864], [-5.69, 1.477, 7.864], [-8.433, -1.477, 7.864], [-8.433, -5.548, 7.864], [-2.948, -1.477, 7.864], [-6.463, -0.621, 8.377], [-6.463, -4.693, 8.377], [-0.978, -0.621, 8.377], [-9.205, -3.449, 8.376], [-3.72, 0.622, 8.376], [-3.72, -3.449, 8.376], [-4.494, -5.542, 8.829], [-4.494, 2.6, 8.829], [-4.494, -1.471, 8.829], [-7.237, -2.6, 8.829], [-7.237, -6.672, 8.829], [-1.752, -2.6, 8.829], [-9.656, -2.596, 10.341], [-4.154, 1.474, 10.335], [-4.177, -2.601, 10.321], [-6.914, -1.473, 10.33], [-6.911, -5.545, 10.341], [-1.42, -1.469, 10.325], [-4.953, -4.71, 10.819], [-4.939, 3.438, 10.801], [-4.953, -0.636, 10.783], [-7.698, -3.437, 10.809], [-2.192, 0.636, 10.827], [-7.706, 0.63, 10.765], [-8.463, -1.468, 11.288], [-8.462, -5.541, 11.313], [-2.979, -1.479, 11.244], [-5.724, -2.597, 11.279], [-5.72, -6.676, 11.32], [-5.722, 1.475, 11.243], [-8.091, -2.587, 12.835], [-2.621, 1.479, 12.859], [-2.629, -2.58, 12.801], [-5.377, -5.557, 12.849], [-5.362, 2.57, 12.819], [-5.364, -1.477, 12.812], [-3.383, -4.664, 13.27], [-8.911, -4.693, 13.31], [-3.393, -0.595, 13.157], [-6.117, -3.467, 13.262], [-6.142, -7.544, 13.334], [-6.161, 0.588, 13.146], [-6.931, -1.463, 13.707], [-6.951, -5.548, 13.762], [-1.47, -1.497, 13.619], [-9.677, -2.581, 13.66], [-4.23, 1.418, 13.672], [-4.198, -2.56, 13.68], [-9.11, 3.765, 15.8], [-6.58, 3.065, 15.802], [-9.448, 6.324, 15.748], [-11.117, 1.909, 15.616], [-8.537, 1.227, 15.661], [-11.526, 4.6, 15.788], [-12.965, -0.033, 15.571], [-10.471, -0.668, 15.494], [-13.546, 2.705, 15.712], [-12.386, -2.569, 15.794], [-9.983, -3.424, 15.68], [-10.584, 3.383, 17.952], [-8.062, 2.665, 18.011], [-11.007, 6.001, 17.982], [-12.573, 1.546, 17.888], [-10.082, 0.821, 17.897], [-7.597, 0.083, 17.947], [-14.496, -0.289, 17.975], [-12.014, -0.995, 17.932], [-9.573, -1.752, 17.873], [-8.485, 5.261, 17.943], [-11.483, -3.612, 18.022], [-9.051, 3.765, 20.252], [-6.558, 3.025, 20.252], [-9.55, 6.356, 20.252], [-11.046, 1.914, 20.252], [-8.552, 1.174, 20.252], [-11.544, 4.505, 20.252], [-13.04, 0.064, 20.252], [-10.547, -0.676, 20.252], [-13.539, 2.655, 20.252], [-12.542, -2.527, 20.252], [-10.048, -3.267, 20.252], [-10.547, 3.395, 22.622], [-8.054, 2.655, 22.622], [-11.046, 5.986, 22.622], [-12.542, 1.544, 22.622], [-10.048, 0.804, 22.622], [-7.555, 0.064, 22.622], [-14.536, -0.306, 22.622], [-12.043, -1.046, 22.622], [-9.55, -1.787, 22.622], [-8.552, 5.246, 22.622], [-11.544, -3.637, 22.622]]}, "structure_relaxed_by_DFT": {"cell_angstrom": [[-5.485, 4.071, 0.0], [-5.485, -8.143, 0.0], [0.0, 0.0, 28.122]], "elements": ["B", "B", "B", "B", "B", "B", "Os", "Os", "Os", "Os", "Os", "Os", "B", "B", "B", "B", "B", "B", "B", "B", "B", "B", "B", "B", "Os", "Os", "Os", "Os", "Os", "Os", "B", "B", "B", "B", "B", "B", "B", "B", "B", "B", "B", "B", "Os", "Os", "Os", "Os", "Os", "Os", "B", "B", "B", "B", "B", "B", "B", "B", "B", "B", "B", "B", "Os", "Os", "Os", "Os", "Os", "Os", "B", "B", "B", "B", "B", "B", "Zn", "Zn", "Zn", "Zn", "Zn", "Zn", "Zn", "Zn", "Zn", "Zn", "Zn", "Zn", "Zn", "Zn", "Zn", "Zn", "Zn", "Zn", "Zn", "Zn", "Zn", "Zn", "Zn", "Zn", "Zn", "Zn", "Zn", "Zn", "Zn", "Zn", "Zn", "Zn", "Zn", "Zn", "Zn", "Zn", "Zn", "Zn", "Zn", "Zn", "Zn", "Zn", "Zn", "Zn"], "positions_angstrom": [[-7.196, -2.596, 5.5], [-7.196, -6.668, 5.5], [-7.196, 1.475, 5.5], [-4.453, -5.548, 5.5], [-4.453, 2.595, 5.5], [-4.453, -1.476, 5.5], [-8.029, -0.624, 5.966], [-8.029, -4.695, 5.966], [-2.544, -0.624, 5.966], [-5.286, -7.52, 5.967], [-5.286, 0.622, 5.967], [-5.286, -3.449, 5.967], [-6.059, -1.456, 6.246], [-6.059, -5.528, 6.246], [-6.059, 2.615, 6.246], [-8.802, -2.616, 6.247], [-3.316, 1.455, 6.247], [-3.316, -2.616, 6.247], [-5.69, -2.594, 7.864], [-5.69, -6.666, 7.864], [-5.69, 1.477, 7.864], [-8.433, -1.477, 7.864], [-8.433, -5.548, 7.864], [-2.948, -1.477, 7.864], [-6.463, -0.621, 8.377], [-6.463, -4.693, 8.377], [-0.978, -0.621, 8.377], [-9.205, -3.449, 8.376], [-3.72, 0.622, 8.376], [-3.72, -3.449, 8.376], [-4.494, -5.542, 8.829], [-4.494, 2.6, 8.829], [-4.494, -1.471, 8.829], [-7.237, -2.6, 8.829], [-7.237, -6.672, 8.829], [-1.752, -2.6, 8.829], [-9.673, -2.59, 10.326], [-4.17, 1.479, 10.315], [-4.191, -2.602, 10.306], [-6.932, -1.489, 10.317], [-6.929, -5.558, 10.328], [-1.433, -1.482, 10.306], [-4.969, -4.701, 10.815], [-4.95, 3.448, 10.802], [-4.965, -0.633, 10.782], [-7.709, -3.454, 10.805], [-2.209, 0.618, 10.816], [-7.713, 0.619, 10.757], [-8.474, -1.48, 11.289], [-8.473, -5.557, 11.311], [-2.985, -1.496, 11.246], [-5.73, -2.597, 11.28], [-5.737, -6.675, 11.308], [-5.722, 1.476, 11.247], [-8.102, -2.616, 12.827], [-2.65, 1.469, 12.85], [-2.625, -2.612, 12.794], [-5.392, -5.555, 12.845], [-5.374, 2.565, 12.818], [-5.37, -1.477, 12.809], [-3.377, -4.69, 13.258], [-8.942, -4.711, 13.265], [-3.388, -0.629, 13.147], [-6.105, -3.467, 13.236], [-6.147, -7.541, 13.297], [-6.172, 0.58, 13.122], [-6.93, -1.48, 13.735], [-6.965, -5.552, 13.782], [-1.465, -1.503, 13.646], [-9.68, -2.6, 13.676], [-4.229, 1.39, 13.735], [-4.19, -2.591, 13.685], [-9.112, 3.845, 15.75], [-6.603, 3.106, 15.768], [-9.498, 6.364, 15.748], [-11.145, 1.954, 15.637], [-8.577, 1.28, 15.681], [-11.557, 4.635, 15.72], [-13.008, -0.033, 15.545], [-10.482, -0.604, 15.543], [-13.558, 2.725, 15.723], [-12.429, -2.528, 15.771], [-10.005, -3.352, 15.702], [-10.592, 3.408, 17.872], [-8.064, 2.691, 17.941], [-11.026, 6.011, 17.91], [-12.585, 1.546, 17.862], [-10.093, 0.829, 17.85], [-7.601, 0.097, 17.886], [-14.492, -0.292, 17.91], [-12.023, -1.002, 17.906], [-9.578, -1.753, 17.878], [-8.508, 5.266, 17.912], [-11.491, -3.606, 17.942], [-9.056, 3.785, 20.134], [-6.562, 3.045, 20.134], [-9.554, 6.376, 20.134], [-11.05, 1.935, 20.134], [-8.557, 1.194, 20.134], [-11.549, 4.526, 20.134], [-13.045, 0.084, 20.134], [-10.552, -0.656, 20.134], [-13.543, 2.675, 20.134], [-12.546, -2.507, 20.134], [-10.053, -3.247, 20.134], [-10.552, 3.415, 22.505], [-8.058, 2.675, 22.505], [-11.05, 6.006, 22.505], [-12.546, 1.565, 22.505], [-10.053, 0.824, 22.505], [-7.56, 0.084, 22.505], [-14.541, -0.286, 22.505], [-12.048, -1.026, 22.505], [-9.554, -1.766, 22.505], [-8.557, 5.266, 22.505], [-11.549, -3.617, 22.505]]}, "work_of_adhesion_is_capped": "The calculated work to part is larger than the metal's own work of cohesion, so the work of adhesion is the latter. The work to part is the interface's, and a margin of under about 0.1 J/m² doesn't settle which would break first.", "run_times": ["search of a film's placings with PET-MAD (116 atoms): 57 s on 16 vCPUs (Intel Xeon).", "r²SCAN+rVV10 relaxation of a slab, 5 runs (44 to 116 atoms): 46 to 340 s each on 16 vCPUs (AMD EPYC, Intel Xeon)."]}